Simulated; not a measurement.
{"formula": "KMnF3", "space_group": "Pm-3m", "property": "the elastic constants, and the bulk, shear and Young's moduli, in HSE06+D3", "method": {"name": "small strains in HSE06, starting from the crystal as relaxed in HSE06+D3", "program": "dft", "run_in": "HSE06+D3", "as_run": ["The DFT code strained the relaxed crystal in HSE06+D3. Its stresses aren't corrected for its coarse k-mesh, since r²SCAN may not hold this insulator's state."], "in_general": "The crystal is relaxed in HSE06, with D3 dispersion if its ground state is in HSE06+D3 or has layers, chains or molecules, and strained slightly along each independent direction, in its magnetic order. Each cell's atoms are relaxed on a coarse k-mesh, and r²SCAN's change of stress on a fine one corrects for that, except in magnetic, correlated or nearly gapless insulators. The moduli are Hill's means at 0 K. The DFT code relaxes the crystal and each strained cell's atoms, and gives the stresses. Our own scripts combine them and fit the constants."}, "notes": ["The DFT code strained the relaxed crystal in HSE06+D3. Its stresses aren't corrected for its coarse k-mesh, since r²SCAN may not hold this insulator's state."], "values": {"bulk_modulus_in_HSE06+D3_in_GPa": 70, "shear_modulus_in_HSE06+D3_in_GPa": 32, "Young's_modulus_in_HSE06+D3_in_GPa": 83}, "structure": {"cell": {"a": 4.175}, "sites": [["K", "1a", 0, 0, 0], ["Mn", "1b", 0.5, 0.5, 0.5], ["F", "3c", 0, 0.5, 0.5]], "relaxed_in": "HSE06+D3", "starting_structure": "a measured one from the Crystallography Open Database"}, "notes_on_the_results": {"notes": ["Elastic constants in GPa (atoms relaxed under strains of about 1%): C₁₁ = 130, C₁₂ = 40.8, C₄₄ = 25.7.", "A polycrystal, by Hill's mean: bulk modulus 70.4 GPa, shear modulus 32.0 GPa, Young's modulus 83.5 GPa, Poisson's ratio 0.30."]}, "run_times": {"this_calculation": ["HSE06+D3 relaxation in a fixed cell for the elastic constants, 3 runs (10 atoms, 3×3×3 k-mesh, spin-polarised, 1 step): 9 to 12 s each on 16 vCPUs, summing to 31 s."]}}